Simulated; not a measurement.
{"formula": "KMo3O9", "space_group": "C2/m", "property": "the gap and the moments in a hybrid functional", "method": {"name": "a hybrid functional, starting from the crystal as relaxed in r²SCAN+U (U = 2.7 eV on Mo)", "program": "dft", "settings": {"hybrid": "r2SCAN0"}, "run_in": "r²SCAN0", "as_run": ["The DFT code calculated the crystal as relaxed in r²SCAN+U, with no atom moved and in its magnetic order, in r²SCAN0, which has 25% exact exchange at every range, with the rest of exchange and correlation from r²SCAN."], "in_general": "Bands and any moments are made self-consistent in the hybrid from the ground state's magnetic order, with atoms held and without spin–orbit coupling. The less a crystal screens, the more exact exchange it needs. In our tests against 125 nonmagnetic solids' measured gaps, HSE06 was mostly nearer where PBE0 gave under 5 eV, which averaged 0.5 too wide. PBE0 was nearer above. Beyond 6.5 eV both fell short. The DFT code gives the levels and the moments, and our own scripts find the band edges among them."}, "notes": ["The DFT code calculated the crystal as relaxed in r²SCAN+U, with no atom moved and in its magnetic order, in r²SCAN0, which has 25% exact exchange at every range, with the rest of exchange and correlation from r²SCAN."], "values": {"band_gap_by_r²SCAN0_in_eV": 1.81}, "structure": {"cell": {"a": 14.634, "b": 7.666, "c": 6.409, "beta": 92.4}, "sites": [["K", "4i", 0.1909, 0, 0.8391], ["Mo", "4i", 0.3768, 0, 0.3616], ["Mo", "8j", 0.0604, 0.2399, 0.2665], ["O", "4g", 0, 0.2442, 0], ["O", "4i", 0.0374, 0, 0.2942], ["O", "4i", 0.2763, 0, 0.4856], ["O", "4i", 0.3481, 0, 0.102], ["O", "4i", 0.4609, 0, 0.6943], ["O", "8j", 0.0826, 0.2634, 0.5861], ["O", "8j", 0.1702, 0.2348, 0.1993]], "relaxed_in": "r²SCAN+U (U = 2.7 eV on Mo)", "starting_structure": "a measured one from the Crystallography Open Database"}, "notes_on_the_results": {"notes": ["Band gap (r²SCAN0): 1.81 eV, indirect, from the zone-boundary point k = (0.5, 0.5, 0) to the zone-boundary point k = (0.5, 0.5, −0.5). The least direct gap is 1.83 eV, at the zone-boundary point k = (0.5, 0.5, 0). r²SCAN+U's own gap is 0.84 eV, and its least direct gap is 0.86 eV. Here k is in the reciprocal axes of the conventional cell.", "Moments in r²SCAN0: Mo2 0.17 (0.18 before) μB, with a net moment of 0.00 μB per formula unit."]}, "run_times": {"this_calculation": ["r²SCAN0 single point (26 atoms, 30 k-points, spin-polarised): 3.1 min on 16 vCPUs (Intel Xeon).", "r²SCAN0 single point with band energies (26 atoms, 30 k-points, bands at 5 k-points, spin-polarised): 2.7 min on 16 vCPUs (AMD EPYC).", "Together these used 94 vCPU-minutes."]}}